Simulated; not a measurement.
{"material": "amorphous Si₅₇Y₄₃ oxide", "family": "silicate, aluminate and oxynitride glasses", "design": {"Al": 0, "Mg": 0, "Sr": 0, "La": 0, "Y": 43, "Sc": 0, "Ta": 0, "Ti": 0, "nitrogen": 0}, "nominal_atomic_percent": {"Si": 20.47, "Y": 15.44, "O": 64.09}, "method": "A learned potential (a NEP fitted to r²SCAN) cooled 16 melts of about 401 atoms from 3856 K at 7 K/ps in LAMMPS. Anions were kept from pairing in the melts, and any percentage of N in the name is of the anions. The densities and neighbours are the potential's, at 300 K, over the 16 that stayed amorphous. The mean coordination counts the anions around a cation, which lie within 2.1 Å of Si and 3 Å of Y. The neighbours are counted in the same way. The rest are means over small cells, which the potential quenched faster. r²SCAN in the DFT code relaxed the atoms without spin, in a cell whose volume the potential had set, and HSE06 was run on the result. A gap lies between a cell's highest filled and lowest empty levels at Γ, so tail and defect states count. The formation energy is from the elements' crystals and O₂ and N₂ molecules, with no correction. The quench is many orders of magnitude faster than any real melt's, and the glass has no hydrogen or pores, so a deposited film may be denser or lighter. This composition may crystallise or unmix when it is really melted.", "check_against_measurements": {"summary": "This method's density was compared with 56 measurements on bulk silicate, aluminate and oxynitride glasses, of which 23 were new after the potential's last refit. It was 4% low on average and 11% low at worst, in the only glass with Ta, and a change between two glasses was off by 3.7% (root mean square). Only one glass had Ti, and every one with nitrogen also had Mg, Sr, Sc, Y or La. The number density is the same quantity over the known mean mass, so it has the same errors. No deposited film was compared, and nor was any gap, formation energy or coordination number.", "properties": {"density": {"bar": "met", "least_change_taken_as_resolved": "8%"}, "number density": {"bar": "met", "least_change_taken_as_resolved": "8%"}}}, "density_g_per_cm3": {"mean": 3.6, "standard_error": 0.007}, "atoms_per_nm3": {"mean": 72.907, "standard_error": 0.128}, "mean_coordination": {"mean": 5.119, "standard_error": 0.011}, "formation_energy_ev_per_atom": {"mean": -3.294, "standard_error": 0.006}, "r2scan_gap_ev": {"mean": 4.679, "standard_error": 0.057}, "hse06_gap_ev": {"mean": 5.753, "standard_error": 0.059}, "each_glass_density_g_per_cm3": [3.633, 3.606, 3.555, 3.588, 3.567, 3.643, 3.602, 3.623, 3.596, 3.576, 3.6, 3.622, 3.623, 3.594, 3.615, 3.562], "neighbours": {"Si": {"O": {"number": 4.005, "distance_angstrom": 1.634}}, "Y": {"O": {"number": 6.595, "distance_angstrom": 2.369}}}, "small_cells": {"asked": 6, "relaxed": 6, "with_hse06": 6, "whose_relaxation_ended_early": 0, "with_crystalline_order": 0}, "run_times": ["a learned potential's quench at 7 K/ps in LAMMPS, 4 melts to a run, 4 runs (401 atoms): 3,517 to 3,885 s each on 4 vCPUs (AMD EPYC).", "a learned potential's quench of 6 small cells in LAMMPS (78 atoms): 255 s on 4 vCPUs (AMD EPYC).", "r²SCAN relaxation, 6 runs (78 atoms): 23 to 59 s each on 16 vCPUs (AMD EPYC, Intel Xeon).", "r²SCAN single point, 6 runs (78 atoms): 5 to 14 s each on 16 vCPUs (AMD EPYC, Intel Xeon).", "HSE06 single point, 6 runs (78 atoms): 13 to 38 s each on 16 vCPUs (AMD EPYC, Intel Xeon)."]}